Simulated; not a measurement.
{"series": "SiHF3* → SiHF2* + F*, on the clean faces of conductors", "what_changes": "the face", "about": "These values are gathered from the members' own records, and the series may have further members that aren't given here. A pair of members is compared in the methods that have both. The methods disagree on it if two put it in opposite orders, each by more than any stated margin, and it's otherwise too close to tell if one is within that margin. Signs are counted likewise. A percentage is null where the mean size is within the margin. Agreement between methods doesn't show that they're right.", "quantities": [{"quantity": "the reaction's energy, in eV", "methods_and_checks": ["Plane-wave PAW DFT. rev-vdW-DF2 made the structures and vibrations, from starts that learned potentials proposed, and r²SCAN+rVV10, optB88-vdW and RPBE are single points on those structures. optB88-vdW is close kin to rev-vdW-DF2, so their agreement shows little, and RPBE has no dispersion, so it binds large fragments too weakly. A star marks what is adsorbed. Each fragment is alone in its cell on a clean face, where a film that grows is crowded and rough. Energies are electronic, with no zero-point energy unless they say so. Against 9 binding energies of H, O and small molecules on Ru, Rh and Ir, derived from measurements, the mean absolute error was 0.33 eV (29% of the mean size) in rev-vdW-DF2, 0.49 (43%) in r²SCAN+rVV10, 0.33 (29%) in optB88-vdW and 0.29 (25%) in RPBE. In rev-vdW-DF2, all of them were too strong. RPBE's error is mostly that of NH₃ and two alkanes, which it binds too weakly or not at all. In rev-vdW-DF2, 7 differences between them of over 0.2 eV (0.61 on average) were 25% off, and 100% had the right sign. So rev-vdW-DF2 missed our pass mark (0.2 eV and 25%, with differences under 50% off and 85% right in sign). Trends between faces are barely tested. No measured case had a halogen, a precursor or a large ligand, or was on Mo or a compound."], "members": [{"member": "C49-TiSi₂(021)", "note": "SiHF3* is taken as it lands from the gas, with no full bond from its Si to the slab. A form with one may be much lower, and may be the one in which it lands on another face.", "rev-vdW-DF2": -0.4, "r²SCAN+rVV10": -0.5, "optB88-vdW": -0.32, "RPBE": 0.05}, {"member": "C54-TiSi₂(111)", "note": "SiHF3* is taken as it lands from the gas, with no full bond from its Si to the slab. A form with one may be much lower, and may be the one in which it lands on another face. SiHF3* has a pose 0.15 eV lower in rev-vdW-DF2 that counts as broken, though its Si–H distance is only 2.03 Å, so its energy depends on where a bond is taken to end.", "rev-vdW-DF2": 0.08, "r²SCAN+rVV10": 0.15, "optB88-vdW": 0.11, "RPBE": 0.27}, {"member": "C54-TiSi₂(131)", "rev-vdW-DF2": -0.79, "r²SCAN+rVV10": -0.83, "optB88-vdW": -0.72, "RPBE": -0.91}, {"member": "CoSi(100)", "rev-vdW-DF2": 0.3, "r²SCAN+rVV10": 0.21, "optB88-vdW": 0.37, "RPBE": 0.4}, {"member": "CoSi₂(110)", "note": "SiHF3* is taken as it lands from the gas, with no full bond from its Si to the slab. A form with one may be much lower, and may be the one in which it lands on another face.", "rev-vdW-DF2": -0.4, "r²SCAN+rVV10": -0.59, "optB88-vdW": -0.32, "RPBE": -0.11}, {"member": "CoSi₂(111)", "note": "SiHF3* is taken as it lands from the gas, with no full bond from its Si to the slab. A form with one may be much lower, and may be the one in which it lands on another face.", "rev-vdW-DF2": -0.29, "r²SCAN+rVV10": -0.43, "optB88-vdW": -0.22, "RPBE": -0.01}, {"member": "CsCl-type RuSi(110)", "note": "SiHF3* is taken as it lands from the gas, with no full bond from its Si to the slab. A form with one may be much lower, and may be the one in which it lands on another face. SiHF3* has a pose 0.67 eV lower in rev-vdW-DF2 that counts as broken, though its Si–H distance is only 1.97 Å, so its energy depends on where a bond is taken to end.", "rev-vdW-DF2": -0.53, "r²SCAN+rVV10": -0.54, "optB88-vdW": -0.49, "RPBE": -0.23}, {"member": "HfSi(210)", "rev-vdW-DF2": -0.13, "r²SCAN+rVV10": 0.04, "optB88-vdW": -0.22, "RPBE": -0.2}, {"member": "Ir(111)", "note": "SiHF3* is taken as it lands from the gas, with no full bond from its Si to the slab. A form with one may be much lower, and may be the one in which it lands on another face.", "rev-vdW-DF2": 0.64, "r²SCAN+rVV10": 0.54, "optB88-vdW": 0.67, "RPBE": 0.9}, {"member": "Ir(211)", "note": "SiHF3* is taken as it lands from the gas, with no full bond from its Si to the slab. A form with one may be much lower, and may be the one in which it lands on another face.", "rev-vdW-DF2": -0.06, "r²SCAN+rVV10": -0.23, "optB88-vdW": -0.01, "RPBE": 0.15}, {"member": "IrSi(011)", "note": "SiHF3* is taken as it lands from the gas, with no full bond from its Si to the slab. A form with one may be much lower, and may be the one in which it lands on another face.", "rev-vdW-DF2": -1.46, "r²SCAN+rVV10": -1.77, "optB88-vdW": -1.29, "RPBE": -1.2}, {"member": "MnP-type RhSi(011)", "note": "SiHF3* is taken as it lands from the gas, with no full bond from its Si to the slab. A form with one may be much lower, and may be the one in which it lands on another face.", "rev-vdW-DF2": -1.1, "r²SCAN+rVV10": -1.22, "optB88-vdW": -1.0}, {"member": "Mo(110)", "note": "SiHF3* is taken as it lands from the gas, with no full bond from its Si to the slab. A form with one may be much lower, and may be the one in which it lands on another face.", "rev-vdW-DF2": -1.25, "r²SCAN+rVV10": -1.42, "optB88-vdW": -1.16, "RPBE": -0.9}, {"member": "Mo(111)", "note": "SiHF3* is taken as it lands from the gas, with no full bond from its Si to the slab. A form with one may be much lower, and may be the one in which it lands on another face.", "rev-vdW-DF2": -1.8, "r²SCAN+rVV10": -1.98, "optB88-vdW": -1.63, "RPBE": -1.59}, {"member": "Mo(321)", "note": "SiHF3* is taken as it lands from the gas, with no full bond from its Si to the slab. A form with one may be much lower, and may be the one in which it lands on another face.", "rev-vdW-DF2": -2.2, "r²SCAN+rVV10": -2.42, "optB88-vdW": -2.04, "RPBE": -1.96}, {"member": "Mo₃Si(110)", "rev-vdW-DF2": 0.01, "r²SCAN+rVV10": 0.17, "optB88-vdW": 0.0, "RPBE": -0.13}, {"member": "Mo₅Si₃(110)", "note": "SiHF3* is taken as it lands from the gas, with no full bond from its Si to the slab. A form with one may be much lower, and may be the one in which it lands on another face.", "rev-vdW-DF2": -0.82, "r²SCAN+rVV10": -0.87, "optB88-vdW": -0.74, "RPBE": -0.55}, {"member": "NbSi₂(10-12)", "note": "SiHF3* is taken as it lands from the gas, with no full bond from its Si to the slab. A form with one may be much lower, and may be the one in which it lands on another face.", "rev-vdW-DF2": -0.3, "r²SCAN+rVV10": -0.32, "optB88-vdW": -0.14, "RPBE": 0.16}, {"member": "NiSi(010)", "rev-vdW-DF2": -0.58, "r²SCAN+rVV10": -0.69, "optB88-vdW": -0.55, "RPBE": -0.54}, {"member": "NiSi(111)", "note": "SiHF3* is taken as it lands from the gas, with no full bond from its Si to the slab. A form with one may be much lower, and may be the one in which it lands on another face.", "rev-vdW-DF2": -0.89, "r²SCAN+rVV10": -1.04, "optB88-vdW": -0.88, "RPBE": -0.77}, {"member": "NiSi₂(111)", "note": "SiHF3* is taken as it lands from the gas, with no full bond from its Si to the slab. A form with one may be much lower, and may be the one in which it lands on another face.", "rev-vdW-DF2": -0.45, "r²SCAN+rVV10": -0.57, "optB88-vdW": -0.46, "RPBE": -0.31}, {"member": "Pt(111)", "note": "SiHF3* is taken as it lands from the gas, with no full bond from its Si to the slab. A form with one may be much lower, and may be the one in which it lands on another face.", "rev-vdW-DF2": 1.09, "r²SCAN+rVV10": 0.97, "optB88-vdW": 1.14, "RPBE": 1.36}, {"member": "PtSi(011)", "note": "SiHF3* is taken as it lands from the gas, with no full bond from its Si to the slab. A form with one may be much lower, and may be the one in which it lands on another face.", "rev-vdW-DF2": -0.96, "r²SCAN+rVV10": -1.2, "optB88-vdW": -0.93, "RPBE": -0.92}, {"member": "Rh(100)", "note": "SiHF3* is taken as it lands from the gas, with no full bond from its Si to the slab. A form with one may be much lower, and may be the one in which it lands on another face.", "rev-vdW-DF2": 0.38, "r²SCAN+rVV10": 0.19, "optB88-vdW": 0.41, "RPBE": 0.73}, {"member": "Rh(111)", "note": "SiHF3* is taken as it lands from the gas, with no full bond from its Si to the slab. A form with one may be much lower, and may be the one in which it lands on another face.", "rev-vdW-DF2": 0.69, "r²SCAN+rVV10": 0.51, "optB88-vdW": 0.73, "RPBE": 1.06}, {"member": "Rh(211)", "note": "SiHF3* is taken as it lands from the gas, with no full bond from its Si to the slab. A form with one may be much lower, and may be the one in which it lands on another face.", "rev-vdW-DF2": 0.11, "r²SCAN+rVV10": -0.02, "optB88-vdW": 0.14, "RPBE": 0.4}, {"member": "Ru(0001)", "note": "SiHF3* is taken as it lands from the gas, with no full bond from its Si to the slab. A form with one may be much lower, and may be the one in which it lands on another face.", "rev-vdW-DF2": -0.67, "r²SCAN+rVV10": -0.91, "optB88-vdW": -0.5, "RPBE": -0.26}, {"member": "TaSi₂(10-12)", "note": "SiHF3* is taken as it lands from the gas, with no full bond from its Si to the slab. A form with one may be much lower, and may be the one in which it lands on another face.", "rev-vdW-DF2": -0.19, "r²SCAN+rVV10": -0.16, "optB88-vdW": -0.06}, {"member": "Ti₅Si₃(0001)", "note": "SiHF3* has no spin in r²SCAN+rVV10, which would make the slab a stronger magnet. Its energy includes rev-vdW-DF2's change with spin less the clean slab's, of -0.01 eV. SiHF3* had the program's warning on its electronic state: unconfirmed state. F* has no spin in r²SCAN+rVV10, which would make the slab a stronger magnet. Its energy includes rev-vdW-DF2's change with spin less the clean slab's, of -0.04 eV. F* had the program's warning on its electronic state: changed order, unconfirmed state. SiHF2* has no spin in r²SCAN+rVV10, which would make the slab a stronger magnet. Its energy includes rev-vdW-DF2's change with spin less the clean slab's, of -0.02 eV. SiHF2* had the program's warning on its electronic state: unconfirmed state.", "rev-vdW-DF2": -1.14, "r²SCAN+rVV10": -1.11, "optB88-vdW": -1.13, "RPBE": -0.98}, {"member": "W(110)", "note": "SiHF3* is taken as it lands from the gas, with no full bond from its Si to the slab. A form with one may be much lower, and may be the one in which it lands on another face.", "rev-vdW-DF2": -1.24, "r²SCAN+rVV10": -1.49, "optB88-vdW": -1.09, "RPBE": -0.87}, {"member": "ZrSi₂(021)", "note": "SiHF3* is taken as it lands from the gas, with no full bond from its Si to the slab. A form with one may be much lower, and may be the one in which it lands on another face.", "rev-vdW-DF2": -0.74, "r²SCAN+rVV10": -0.83, "optB88-vdW": -0.66, "RPBE": -0.35}, {"member": "hexagonal MoSi₂(10-11)", "note": "SiHF3* is taken as it lands from the gas, with no full bond from its Si to the slab. A form with one may be much lower, and may be the one in which it lands on another face. SiHF2* moves an atom of the slab by 0.97 Å, so it doesn't simply lie on the face as that was cut. SiHF2* has a pose 0.25 eV lower in rev-vdW-DF2 that counts as broken, though its Si–H distance is only 2.18 Å, so its energy depends on where a bond is taken to end.", "rev-vdW-DF2": -0.13, "r²SCAN+rVV10": -0.24, "optB88-vdW": -0.01, "RPBE": 0.38}, {"member": "tetragonal MoSi₂(110)", "rev-vdW-DF2": 0.48, "r²SCAN+rVV10": 0.58, "optB88-vdW": 0.47, "RPBE": 0.54}, {"member": "tetragonal MoSi₂(112)", "note": "SiHF3* is taken as it lands from the gas, with no full bond from its Si to the slab. A form with one may be much lower, and may be the one in which it lands on another face.", "rev-vdW-DF2": -0.8, "r²SCAN+rVV10": -0.88, "optB88-vdW": -0.81, "RPBE": -0.79}, {"member": "tetragonal WSi₂(112)", "note": "SiHF3* is taken as it lands from the gas, with no full bond from its Si to the slab. A form with one may be much lower, and may be the one in which it lands on another face.", "rev-vdW-DF2": -0.88, "r²SCAN+rVV10": -0.99, "optB88-vdW": -0.88, "RPBE": -0.87}, {"member": "δ-Ni₂Si(100)", "rev-vdW-DF2": 0.21, "r²SCAN+rVV10": 0.31, "optB88-vdW": 0.21, "RPBE": 0.17}]}, {"quantity": "the barrier, as the rise from the reactants to the highest of them, the top and the products, in eV"}]}